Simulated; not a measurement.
{"material": "amorphous Si₇₆Sr₁₄Al₅B₅ oxide", "nominal_atomic_percent": {"Al": 1.78, "B": 1.78, "O": 64.41, "Si": 27.05, "Sr": 4.98}, "how_its_cells_were_made": "The learned potential PET-MAD-S 1.6 cooled 6 melts of about 101 atoms (starting temperature 4300 to 4500 K) at 120 K/ps, with its pressure corrected to DFT's, to 45% of their starting temperature, and then to 300 K in a few ps. VASP, in r²SCAN+rVV10 without spin, then relaxed each glass's atoms and volume at 0 K. Springs kept the hot anions from pairing. So fast a quench leaves more disorder than a real glass has, and the composition may really crystallise or unmix.", "cell": "Number 4 of 5. One cell's values scatter about the glass's.", "atoms_in_the_cell": {"Al": 2, "B": 2, "O": 65, "Si": 27, "Sr": 5}, "structure": {"method": "A learned potential's quench, last relaxed in r²SCAN+rVV10 by our DFT code.", "cubic_cell_side_angstrom": 11.2, "positions_angstrom": {"Al": [[7.4, 5.49, 4.91], [4.39, 8.15, 7.27]], "B": [[9.19, 1.16, 6.32], [0.15, 2.06, 6.0]], "O": [[5.32, 0.07, 11.16], [10.78, 3.46, 3.06], [1.17, 9.93, 5.32], [0.39, 7.96, 3.96], [6.6, 2.53, 7.79], [0.83, 8.91, 10.99], [3.79, 4.24, 9.6], [5.2, 1.44, 5.87], [0.83, 1.25, 2.2], [2.11, 5.25, 7.9], [6.42, 11.09, 4.05], [3.23, 7.91, 0.59], [8.13, 9.09, 4.8], [0.63, 9.97, 7.8], [4.26, 6.54, 7.87], [0.19, 1.59, 4.7], [6.06, 6.22, 4.05], [10.04, 2.22, 6.55], [3.0, 0.99, 3.77], [6.99, 2.12, 1.06], [3.76, 7.51, 3.22], [5.64, 2.32, 10.07], [1.83, 10.02, 2.85], [1.21, 2.3, 6.74], [2.23, 7.58, 9.29], [1.5, 7.62, 6.76], [9.43, 1.22, 2.76], [5.17, 8.94, 8.64], [3.13, 9.99, 10.27], [4.48, 3.59, 3.38], [7.5, 4.08, 10.49], [11.09, 6.49, 8.42], [10.23, 5.91, 2.94], [6.45, 11.08, 7.7], [7.87, 0.65, 10.37], [3.86, 5.56, 1.55], [9.73, 11.11, 6.43], [1.49, 6.59, 2.08], [8.32, 6.67, 5.78], [9.72, 8.66, 6.97], [10.73, 4.14, 9.7], [7.88, 1.32, 5.97], [8.38, 4.38, 3.95], [3.19, 9.5, 6.98], [9.72, 10.8, 8.96], [7.39, 9.62, 9.74], [10.49, 8.13, 1.67], [3.23, 1.53, 10.11], [8.07, 10.05, 2.31], [7.21, 8.63, 7.21], [10.51, 10.28, 3.26], [3.06, 0.29, 1.2], [10.73, 6.52, 10.92], [6.24, 4.46, 1.66], [9.41, 8.82, 10.55], [6.51, 5.09, 8.31], [8.86, 4.07, 1.45], [9.7, 10.92, 0.55], [4.89, 8.14, 5.53], [4.07, 3.15, 0.79], [8.76, 5.96, 9.23], [6.02, 8.69, 3.16], [6.49, 6.53, 10.56], [4.44, 4.02, 7.15], [6.64, 4.19, 5.78]], "Si": [[1.63, 9.24, 6.72], [7.18, 9.76, 3.66], [7.29, 5.5, 9.69], [10.63, 8.1, 0.06], [6.11, 3.97, 7.26], [6.51, 1.25, 10.93], [7.41, 3.72, 0.83], [2.33, 8.59, 10.56], [9.54, 4.47, 2.85], [0.63, 9.55, 3.84], [10.31, 5.65, 9.59], [8.83, 10.4, 10.33], [10.22, 10.08, 7.58], [3.06, 6.89, 1.89], [0.05, 7.09, 2.64], [4.17, 2.89, 10.41], [3.71, 5.08, 8.18], [9.47, 10.87, 2.15], [6.46, 1.24, 6.83], [4.64, 4.19, 1.93], [10.89, 1.86, 3.19], [8.37, 8.21, 6.15], [5.2, 7.54, 4.05], [3.67, 0.17, 10.94], [6.59, 9.59, 8.34], [2.19, 0.41, 2.54], [1.43, 6.72, 8.11]], "Sr": [[5.86, 8.49, 0.16], [4.24, 10.58, 4.94], [0.16, 2.14, 8.95], [3.19, 2.87, 5.26], [6.67, 2.32, 3.84]]}}, "density": {"method": "The volume that VASP's r²SCAN+rVV10 gave after the learned potential's quench.", "known_error": "It was 4% from the measured density (root mean square) in 45 oxide glasses and dense films.", "g_per_cm3": 2.73}, "thermal_conductivity": {"method": "Calculated by the harmonic theory of Allen and Feldman, in r²SCAN+rVV10 without spin, by our plane-wave PAW DFT code. That relaxed the cell's atoms again at its volume, to 0.003 eV/Å, and found its force constants by perturbation theory, at 500 eV and Γ. They were interpolated to 4×4×4 wavevectors, with the long-ranged forces of the Born charges. A mode's diffusivity sums its couplings to the others by the heat flux, and we gave that sum's delta function a Gaussian's standard deviation of 1.5 meV, which is four spacings of the lower half of the modes. The modes have Bose–Einstein statistics, and the structure is frozen at every temperature. Anharmonicity, the long free paths of sound waves, any electrons' heat and a film's interfaces are left out.", "known_error": "It usually reads low, and it failed its check on films. For about 55 bulk oxide glasses at room temperature, it gave a median 0.8 of the measured value, and 0.65 to 1.1 for eight in ten. About a quarter of those were measured as diffusivities, which we multiplied by our own heat capacities. For 19 oxide and nitride films the median was 0.8 too, but that range was 0.5 to 1.6, and it predicted the changes between one laboratory's films no better than assuming none. In–Zn and In–Ga–Zn oxides read 0.45 to 0.75, and no oxide of Hf or Zr could be checked. Other temperatures are nearly unchecked, and the cold values can be much lower still, as Si₃N₄'s was at 100 K.", "at_300_k_w_per_m_k": 0.881, "along_x_y_and_z_at_300_k_w_per_m_k": [0.942, 0.908, 0.794], "by_temperature_w_per_m_k": {"100 K": 0.45, "150 K": 0.616, "200 K": 0.733, "250 K": 0.817, "300 K": 0.881, "400 K": 0.97, "500 K": 1.03, "600 K": 1.06}}, "dielectric_response": {"method": "Perturbation theory in r²SCAN+rVV10 by our DFT code, on a shifted 2×2×2 mesh, with the ions' part from the harmonic modes at Γ. One soft mode can dominate that part in a cell.", "known_error": "These weren't themselves checked against measurements. In 356 oxide cells both constants were a median 2% above those of a method in VASP, whose static constant erred by about 25% against measured oxides. That one was 1.6 to 1.8 times too high for five of nine films with much La or Zr, and only 0.4 to 0.6 of the four highest measured constants, those of Nb₂O₅, SrTa₂O₆, LaLuO₃ and a bismuth borate.", "electronic_dielectric_constant": 2.38, "static_dielectric_constant": 6.42, "mean_born_charges_e": {"Al": 2.78, "B": 2.1, "O": -1.68, "Si": 3.23, "Sr": 2.42}}, "notes_on_the_results": {"remarks": ["One melt gave no relaxation. The relaxation stalled."]}, "run_times": ["r²SCAN+rVV10 relaxation, perturbation theory with a field and Allen–Feldman sums in our DFT code (101 atoms): 427 s on 16 vCPUs (AMD EPYC)."]}